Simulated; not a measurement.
{"formula": "Hg2SnI2", "space_group": "Cmmm", "property": "Mössbauer parameters", "of": {"nucleus": "119Sn"}, "method": {"name": "r²SCAN+rVV10", "program": "dft", "known_error": "In our tests its isomer shifts missed 27 measured ones by 0.12 mm/s on average, and its splittings were typically a quarter off, and too large for tin(II)."}, "notes": ["The parameters are for atoms at rest. Velocities are for the γ ray of 23.87 keV. The splitting has the sign of eQVzz, for the excited level's tabulated quadrupole moment Q of −132 mb (Stone, IAEA, INDC(NDS)-0833, 2021).", "The isomer shift is against CaSnO₃ or SnO₂, from the density at the nucleus by a straight line that is fitted to the measured shifts of 27 sites. How well it ranks similar crystals hasn't been tested.", "Spin–orbit coupling is left out, which can move the gradients at and beside Hg, Sn and I. In our tests it moved some heavy elements' by next to nothing, and Bi's in Bi₂Se₃ by over half."], "structure": {"cell": {"a": 8.548, "b": 9.57, "c": 4.402}, "sites": [["Hg", "4g", 0.3358, 0, 0], ["Sn", "2a", 0, 0, 0], ["I", "4j", 0, 0.2312, 0.5]], "relaxed_in": "r²SCAN+rVV10", "starting_structure": "a calculated one from the Alexandria database"}, "values": {"sites": {"Sn": {"isomer_shift_mm_per_s": 3.37, "quadrupole_splitting_mm_per_s": 1.62, "Vzz_1e21_V_per_m2": -19.5, "asymmetry": 0.03, "Vzz_axis": "along a (towards a neighbouring Hg)"}}}, "ground_state": {"method": "r²SCAN+rVV10", "program": "dft", "energy_above_hull_meV_per_atom": 62, "magnetic_order": "none"}, "notes_on_the_results": {"notes": ["By Löwdin's projections, Sn's valence shell holds 1.91 s and 2.16 p electrons, of which the p orbital along the axis of Vzz holds 0.97 electrons, and the two across it 0.59 each on average. These counts move charge from anions to cations, so they compare only between sites with like neighbours, and to about 0.03 electron. In our tests such counts followed large changes of a gradient, but not always those of about 10%. In a few test crystals an s electron was worth about +3.6 mm/s of shift, and a p electron −0.4."]}, "run_times": {"this_property": ["r²SCAN+rVV10 single point with electric field gradients, 2 runs (5 atoms): 11 s (2,200 k-points) and 13 s (1,024 k-points) on 16 vCPUs (Intel Xeon).", "r²SCAN+rVV10 single point (5 atoms, 512 k-points): 26 s on 4 vCPUs (Intel Xeon).", "Together these used 8.1 vCPU-minutes."]}}